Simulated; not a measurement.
{"formula": "MnZr6I12", "space_group": "R-3", "property": "a calculation that gave no result", "of": {"calculation": "the electrons' response", "settings": {"functional": "hse06"}}, "method": {"name": "the electrons' response in HSE06, for the crystal as relaxed in r²SCAN+rVV10", "program": "dft"}, "notes": ["The remaining notes are on the crystal's structure and ground state.", "Without a U, r²SCAN+rVV10 can turn an insulating oxide or halide with moments into a metal.", "r²SCAN+rVV10 can give a metal moments that are too large, or that the real one lacks, and can choose the wrong order."], "caution": "The crystal's structure or ground state is in some doubt; see the notes after the results.", "structure": {"cell": {"a": 14.802, "c": 10.121}, "sites": [["Mn", "3a", 0, 0, 0], ["Zr", "18f", 0.0428, 0.1495, 0.8596], ["I", "18f", 0.0223, 0.5863, 0.6646], ["I", "18f", 0.0517, 0.1789, 0.3292]], "relaxed_in": "r²SCAN+rVV10", "starting_structure": "a calculated one from the Materials Cloud three-dimensional crystals database, as copied in the data set Massive Atomic Diversity"}, "ground_state": {"method": "r²SCAN+rVV10", "program": "dft", "energy_above_hull_meV_per_atom": 0, "magnetic_order": "ferromagnetic", "kind_of_order_is_decided_in_this_method": false}, "notes_on_the_results": {"notes": ["It was stopped before it finished.", "The remaining notes are on the crystal's structure and ground state.", "The magnetic order is undecided, since the lowest states are too close to rank with confidence.", "The ground state's Fermi level lies about 0.3 eV above a gap of about 1.0 eV, with 1 electron between them for every 19 atoms."]}, "run_times": {"this_calculation": ["HSE06 single point (19 atoms, 3×3×3 k-mesh, spin-polarised): 2.9 min on 16 vCPUs (Intel Xeon).", "HSE06 DFPT permittivity and Born charges with their ground state, unfinished (19 atoms, 3×3×3 k-mesh, spin-polarised): 10 h on 32 vCPUs (Intel Xeon).", "Together these used 321 vCPU-hours."]}}